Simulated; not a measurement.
{"formula": "CrO2", "space_group": "P4_2/mnm", "property": "relaxed structure and ground state", "method": {"name": "r²SCANh", "program": "dft", "in_general": "The crystal is relaxed with density functional theory in a plane-wave PAW code, using r²SCANh, a hybrid of r²SCAN with a tenth of exact exchange, with spin. DFT starts from a learned potential's guess (PET-MAD or PET-OMat) where that lies near the starting structure, and from the starting structure too where the guess goes far. A few collinear magnetic orders are tried wherever a moment survives, and the relaxation keeps the starting symmetry unless such an order lowers it. All this is at 0 K, for perfectly ordered crystals, without zero-point energy, spin–orbit coupling, a Hubbard U or long-range dispersion forces. Here r²SCAN relaxes each crystal first and searches its magnetic orders. r²SCANh then relaxes it again on a coarser k-mesh, and its energy is corrected to the usual mesh by the change that r²SCAN shows between the two. That leaves an error of about 2 meV per atom in an insulator, and up to 20 in a metal. Where both functionals give a crystal no moments and a gap of over 0.15 eV, and r²SCAN shows that the coarser mesh displaces its structure, that is corrected in the same way."}, "notes": ["r²SCANh began from r²SCAN's result, and ran on a coarser k-mesh. Its energy is corrected to the usual mesh by the change that r²SCAN shows between the two, which in a metal leaves it uncertain by 5 to 20 meV per atom."], "values": {"volume_Å3_per_atom": 9.33, "density_g_per_cm3": 4.98, "formation_energy_eV_per_atom": -2.118, "band_gap_eV": 0.0, "magnetic_order": "ferromagnetic", "net_spin_moment_μB_per_formula_unit": 2.0, "largest_atomic_spin_moment_μB": 1.87}, "structure": {"cell": {"a": 4.382, "c": 2.916}, "sites": [["Cr", "2a", 0, 0, 0], ["O", "4f", 0.3013, 0.3013, 0]], "relaxed_in": "r²SCANh", "starting_structure": "a measured one from the Crystallography Open Database", "before_relaxation": {"space_group": "P4_2/mnm", "cell": {"a": 4.421, "c": 2.917}, "sites": [["Cr", "2a", 0, 0, 0], ["O", "4f", 0.301, 0.301, 0]]}}, "measured": ["Measured at an unlisted temperature: a = 4.421 Å and c = 2.917 Å (Baur and Khan, Acta Crystallographica B, 1971; COD 9007540). The relaxed volume is 1.8% smaller. In the measured cell, the relaxed fractional coordinates put every atom within 0.01 Å of its measured place."], "notes_on_the_results": {"notes": ["Relaxed CrO₂: space group P4_2/mnm, 6 atoms in the primitive cell, 9.33 Å³ per atom, 4.98 g/cm³", "Neighbours: Cr has 6 O (2 at 1.87 and 4 at 1.91 Å) [CrO₆ octahedron, angles 80 to 100°]. O has 3 Cr (1 at 1.87 and 2 at 1.91 Å). The shortest Cr–Cr distance is 2.92 Å.", "Formation energy: −2.118 eV per atom, from antiferromagnetic bcc Cr (space group Im-3m) and O₂ molecules.", "Magnetism: ferromagnetic, with a net moment of 2.00 μB per formula unit (μ₀M = 0.833 T). The moments within atomic spheres, whose radii are about 0.4 of each atom's shortest bond and so grow with it, are Cr 1.87, O −0.14 μB. r²SCAN searched the magnetic orders from 16 collinear starts, and its best with opposed spins was then relaxed in r²SCANh too. In r²SCANh that lies 53 meV per Cr above parallel spins, give or take 60 on these k-meshes, which is too little to rank them. In r²SCAN itself, the best order with opposed spins lies 49 meV per Cr above parallel spins.", "r²SCAN had relaxed the crystal to 9.41 Å³ per atom.", "Band gap (r²SCANh): none, so it is a metal. The run keeps the crystal's symmetry, so it would miss a gap that needs orbitals or charges to order."]}, "run_times": {"this_calculation": ["r²SCAN single point, 26 runs: from 3 s (6 atoms, 300 k-points, light settings) to 30 s (24 atoms, 80 k-points, spin-polarised, light settings) on 4 vCPUs, summing to 4.8 min.", "r²SCAN single point, 5 runs (spin-polarised): from 17 s (24 atoms, 390 k-points) to 37 s (24 atoms, 384 k-points) on 16 vCPUs, summing to 2.2 min.", "r²SCAN relaxation (6 atoms, 648 k-points, spin-polarised, 6 steps): 12 s on 4 vCPUs (Intel Xeon).", "r²SCAN relaxation, 5 runs (spin-polarised): from 11 s (12 atoms, 350 k-points, 9 steps) to 33 s (24 atoms, 180 k-points, 6 steps) on 16 vCPUs, summing to 1.7 min.", "r²SCAN+U single point, 27 runs: from 4 s (6 atoms, 384 k-points, spin-polarised, light settings) to 38 s (24 atoms, 100 k-points, spin-polarised, light settings) on 4 vCPUs, summing to 5.1 min.", "r²SCAN+U single point, 2 runs (spin-polarised): 13 s (24 atoms, 128 k-points, light settings) and 18 s (12 atoms, 792 k-points) on 16 vCPUs.", "r²SCAN+U search for the lowest filling of the orbitals, 2 runs (6 atoms, 54 k-points, spin-polarised, light settings): 3 to 7 s each on 4 vCPUs (Intel Xeon).", "r²SCANh single point, 6 runs (spin-polarised): from 41 s (6 atoms, 288 k-points) to 11 min (24 atoms, 72 k-points) on 16 vCPUs, summing to 25 min.", "PBEsol+U single point, 13 runs (spin-polarised): from 5 s (6 atoms, 54 k-points) to 20 s (24 atoms, 18 k-points) on 4 vCPUs (Intel Xeon), summing to 2.1 min.", "PBEsol+U search for the lowest filling of the orbitals, 2 runs (spin-polarised, light settings): 9 s (6 atoms, 54 k-points) and 3.4 min (24 atoms, 18 k-points) on 4 vCPUs (Intel Xeon).", "r²SCANh relaxation, 2 runs (spin-polarised, 5 steps): 2.5 min (6 atoms, 288 k-points) and 20 min (24 atoms, 72 k-points) on 16 vCPUs (AMD EPYC).", "Together these used 15 vCPU-hours."]}}